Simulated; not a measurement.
{"series": "infrared bands: elimination from an adsorbed fragment, as the face changes (reaction: GeH₃* → GeH* + H₂(g); crystal: Si; cover of the other sites: H; site's atoms: Ge and Ge)", "what_changes": "the face", "about": "These values are gathered from the members' own records, and the series may have further members that aren't given here. A pair of members is compared in the methods that have both. The methods disagree on it if two put it in opposite orders, each by more than any stated margin, and it's otherwise too close to tell if one is within that margin. Signs are counted likewise. A percentage is null where the mean size is within the margin. Agreement between methods doesn't show that they're right.", "quantities": [{"quantity": "the harmonic wavenumber of the mean M–H stretch of MH, after the step, in cm⁻¹", "methods_and_checks": ["Plane-wave PAW DFT on slabs in VASP 6.6.1, with each method's force constants at its own minimum, for the atoms around the named group alone. In the quantity's name, M stands for an added group's central atom, A for one of the face's own atoms other than C, N, O or a chalcogen, and Hal for a halogen. A mean is over r²SCAN+rVV10's modes of that motion, by our code's assignment, whatever their phase or intensity, so neither it nor a highest mode need be where a member's band peaks. The other methods' modes are matched to those. Anharmonicity, which these values lack, lowers a stretch of H by about 4%, or more if it's hydrogen-bonded. Against 31 measured bands of groups on semiconductors, r²SCAN+rVV10's wavenumbers (with anharmonicity for stretches of H, and otherwise harmonic) are a median 0.6% off, or 12 cm⁻¹, with 12 too high. 30 are within 6%, and the worst is 7% off. Of 23 differences of 20 cm⁻¹ or more between like bands, 23 have the right sign, and their median error is 30%. That passed our marks, which were a median of 2.5%, nine in ten within 6%, four signs in five, and differences to 50%."], "members": [{"member": "(001)-2×1, at the two atoms of one dimer (Ge–GeH₃ and Ge–H)", "note": "Here it's the mean Ge–H stretch of GeH on Ge and Si.", "r²SCAN+rVV10": 1806.0, "rev-vdW-DF2": 1706.0, "PBEsol": 1690.0}, {"member": "(110), at two bonded surface atoms (Ge–GeH₃ and Ge–H)", "note": "Here it's the mean Ge–H stretch of GeH on two Ge. Its own record lists a doubt.", "r²SCAN+rVV10": 1921.0, "rev-vdW-DF2": 1826.0, "PBEsol": 1839.0}], "agreement": {"margin": 10.0, "all methods": {"on_each_member's_sign": {"agree": 2, "disagree": 0}, "on_each_pair's_order": {"agree": 1, "disagree": 0}}, "rev-vdW-DF2 against r²SCAN+rVV10": {"on_each_member's_sign": {"agree": 2, "disagree": 0}, "on_each_pair's_order": {"agree": 1, "disagree": 0}, "mean_difference": -97.5, "mean_absolute_difference_as_percent_of_the_mean_size": 5.2, "mean_absolute_difference_in_changes_between_members_as_percent_of_their_mean_size": 4.3}, "PBEsol against r²SCAN+rVV10": {"on_each_member's_sign": {"agree": 2, "disagree": 0}, "on_each_pair's_order": {"agree": 1, "disagree": 0}, "mean_difference": -99.0, "mean_absolute_difference_as_percent_of_the_mean_size": 5.3, "mean_absolute_difference_in_changes_between_members_as_percent_of_their_mean_size": 29.6}}}]}